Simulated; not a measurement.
{"formula": "Ag5Au7", "space_group": "C2/m", "property": "Bader charges", "method": {"name": "r²SCAN, with Bader's analysis of the density", "program": "our DFT code", "known_error": "In our tests on over 100 crystals, our DFT code's and VASP's mean charges of an element differed by 0.01 e in the median, and by about 0.3 e at most, in perchlorates, where our DFT code's match a calculation with all the electrons."}, "notes": ["Sites are numbered by element in the order of the structure's list, and are given only where an element's atoms differ by 0.05 e or more.", "A Bader charge is not an oxidation state: in a salt it's usually smaller, and in an alloy it also counts how the atoms share the space.", "Our own script averages the atoms' charges, and gives any maximum of the density on a bond between two like atoms of a non-metal or metalloid to those atoms.", "Electrons between the atoms, as in an electride, count as an atom's unless the density has a maximum there.", "The values leave out spin–orbit coupling."], "structure": {"cell": {"a": 12.418, "b": 4.132, "c": 9.113, "beta": 116.69}, "sites": [["Ag", "2a", 0, 0, 0], ["Ag", "4i", 0.1673, 0, 0.5006], ["Ag", "4i", 0.2497, 0, 0.2493], ["Au", "2d", 0, 0.5, 0.5], ["Au", "4i", 0.0838, 0, 0.7501], ["Au", "4i", 0.334, 0, 0.9983], ["Au", "4i", 0.4156, 0, 0.7477]], "relaxed_in": "r²SCAN", "starting_structure": "a calculated one from the Alexandria database"}, "values": {"mean_charges_e": {"Ag": 0.22, "Au": -0.16}, "charges_of_unlike_sites_e": {"Ag1": 0.26, "Ag2": 0.2, "Ag3": 0.22, "Au1": -0.16, "Au2": -0.14, "Au3": -0.14, "Au4": -0.2}, "mean_basin_volumes_Å3": {"Ag": 15.8, "Au": 18.6}}, "ground_state": {"method": "r²SCAN", "program": "our DFT code", "energy_above_hull_meV_per_atom": 7, "magnetic_order": "none"}, "run_times": {"this_property": ["Our DFT code, r²SCAN single point with Bader charges (12 atoms, 480 k-points): 25 s on 16 vCPUs (Intel Xeon)."]}}